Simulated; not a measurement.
{"formula": "LaYPd4Sn2", "space_group": "R-3m", "property": "optical response and colour of a metal", "method": {"name": "r²SCAN", "program": "dft", "known_error": "In our tests on 21 metals, its reflectance near 633 nm missed the measured one by 4 percentage points in the median, but by 19 to 28 in copper, TiN and AuAl₂, and in an earlier test by 38 in VN."}, "notes": ["The spectrum is that of independent particles, without local fields or spin–orbit coupling. The free electrons' damping isn't calculated, but taken as 0.1 eV. The transitions between bands are smeared by 0.1 eV, and their lifetimes, which would smooth peaks and dips, are left out.", "A reflectance is a flat surface's at normal incidence, and the colour is that of its mirror reflection in daylight. They and ε are means over polarisations. The film is free-standing and has that mean ε, and the sunlight is AM1.5G. The sphere is far smaller than the wavelength, and a value for a range is a mean over photon energy. The dip is the lowest clear local minimum from 390 to 750 nm, and its place is only rough.", "r²SCAN misplaces the f levels of La, so the transitions from or to them are unreliable.", "The lowest plasmon is taken as the first energy at which ε₁ rises through zero with an ε₂ under 2, or under 5 if that zero is sharp. The strongest peak of energy loss can lie far higher. Over 8 eV ε₁ often grazes zero, so the plasmon can be many eV wide, and another zero could have counted. Its energy hasn't been tested against measurement."], "structure": {"cell": {"a": 4.654, "c": 26.85}, "sites": [["La", "3a", 0, 0, 0], ["Y", "3b", 0, 0, 0.5], ["Pd", "6c", 0, 0, 0.1156], ["Pd", "6c", 0, 0, 0.3957], ["Sn", "6c", 0, 0, 0.2444]], "relaxed_in": "r²SCAN", "starting_structure": "a guess, made by putting other elements into another crystal's structure, and relaxing or resizing it with learned potentials"}, "values": {"unscreened_plasma_energy_of_free_electrons_eV": 5.13, "least_unscreened_plasma_energy_over_polarisations_eV": 4.17, "polarisation_of_plasmon_and_onset": "across c", "lowest_plasmon_eV": 12.18, "interband_onset_eV": null, "reflectance_percent": {"450 nm": 33, "550 nm": 41, "633 nm": 46, "650 nm": 47}, "permittivity_at_633_nm": {"ε1": -1.4, "ε2": 11}, "dip_in_reflectance": {"wavelength_nm": 470, "reflectance_percent": 32}, "interband_ε2": {"0.5 eV": 36, "0.75 eV": 26, "1 eV": 16, "1.25 eV": 13, "1.5 eV": 11, "2 eV": 10, "3 eV": 7.8, "5 eV": 8.2}, "plasmonic_quality_−ε1/ε2_at_633_nm": 0.14, "colour_CIELAB": {"L*": 70, "a*": 4, "b*": 11, "C*": 12}, "sunlight_absorbed_by_an_opaque_piece_percent": 44, "daylight_through_a_10_nm_film_percent": 45, "width_of_hyperbolic_range_eV": 0.0, "absorption_of_a_small_sphere_in_water_um2_per_um3": {"400 to 700 nm": 23, "700 to 1350 nm": 8.7}, "mean_interband_ε2_from_800_to_2500_nm": 19}, "ground_state": {"method": "r²SCAN", "program": "dft", "energy_above_hull_meV_per_atom": 43, "magnetic_order": "none"}, "notes_on_the_results": {"notes": ["The free electrons' plasma energy is 5.13 eV (5.5 across c and 4.2 along c). The plasmon is given for light polarised across c, where the crystal conducts best. That polarisation's ε₁ first rises through zero at 2.37 eV, but with an ε₂ of 7.1 that is too damped to count as a plasmon. The lowest zero that is sharp, or has little loss, is the plasmon at 12.18 eV.", "Up to 8 eV, the mean ε₂ of the transitions between bands has a local peak of 11 at 3.7 eV. For light polarised across c, the ε₂ of the transitions between bands is already over 1 at 0.3 eV, the lowest energy that is looked at, so no onset is given. A clear window, in which it stays under 1 just above the plasmon, is looked for only where the plasmon lies under 5 eV.", "At 633 nm, depending on the polarisation, it reflects 45% across c and 49% along c, a contrast of 4 points.", "Between 0.5 and 5 eV, a small sphere of it in water absorbs with its most prominent peak at 2.32 eV, where its cross-section for each volume is 27 μm² per μm³ and ε is −0.48 + 7.4i for the polarisation that absorbs most. By 5 eV that cross-section has risen further, to 53. The sphere's plasmon needs ε₁ near −3.5 and a small ε₂.", "From 5.17 eV to 5.66 eV, ε₁ is negative for one polarisation and positive for another, and that is the widest of several such stretches. But to count as hyperbolic it has to be larger in size than ε₂ in both, and no such range is 0.05 eV wide. Within that stretch it comes nearest at 5.52 eV, where ε is −1.4 + 8.5i across c and 0.44 + 7.3i along c."]}, "run_times": {"this_property": ["r²SCAN single point with independent-particle optics (8 atoms, 400 k-points, 149 bands, k·p interpolation between the k-points): 2.3 min on 4 vCPUs (Intel Xeon)."]}}